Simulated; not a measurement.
{"formula": "CsMgCd3As3", "space_group": "Pmm2", "property": "relaxed structure and formation energy", "method": {"name": "r²SCAN+rVV10", "program": "dft"}, "notes": ["A learned potential took the relaxation's first steps, and DFT finished it. No distortion of lower symmetry was looked for, except any that an order of spins or orbitals brings, so the crystal may be unstable against one.", "The hull is built from a list of measured and predicted phases of these elements, in the same method. Most of those were relaxed by a learned potential and then loosely by DFT, which in a few left the potential's cell as it was.", "A label such as Cd1 counts that element's sites, in the structure's order.", "The formation energy is relative to bcc Cs, hcp Mg, hcp Cd and grey As.", "Our list of phases has no other structure of this formula, so none was compared."], "caution": "Some of these results are doubtful; see the notes after them.", "structure": {"cell": {"a": 4.477, "b": 4.49, "c": 10.766}, "sites": [["Cs", "1a", 0, 0, 0], ["Mg", "1c", 0.5, 0, 0.3383], ["Cd", "1b", 0, 0.5, 0.3369], ["Cd", "1b", 0, 0.5, 0.6616], ["Cd", "1c", 0.5, 0, 0.6604], ["As", "1a", 0, 0, 0.4937], ["As", "1d", 0.5, 0.5, 0.2048], ["As", "1d", 0.5, 0.5, 0.7997]], "relaxed_in": "r²SCAN+rVV10", "before_relaxation": {"source": "a calculated one from the Open Quantum Materials Database", "space_group": "Pmm2", "cell": {"a": 4.524, "b": 4.528, "c": 10.877}, "sites": [["Cs", "1a", 0, 0, 0], ["Mg", "1c", 0.5, 0, 0.3367], ["Cd", "1b", 0, 0.5, 0.3356], ["Cd", "1b", 0, 0.5, 0.6609], ["Cd", "1c", 0.5, 0, 0.6589], ["As", "1a", 0, 0, 0.4919], ["As", "1d", 0.5, 0.5, 0.2027], ["As", "1d", 0.5, 0.5, 0.8]]}}, "values": {"formation_energy_eV_per_atom": -0.479, "energy_above_hull_meV_per_atom": 1, "cohesive_energy_eV_per_atom": 2.45, "band_gap_eV": 0.9, "gap_is_direct": true, "least_direct_gap_eV": 0.9, "density_g_per_cm3": 5.52, "volume_Å3_per_atom": 27.05, "magnetic_order": "none", "dimensions_of_bonding": 3, "is_polar": true, "nearest_neighbours_Å": {"Cd–As": 2.65, "Mg–As": 2.67, "Cs–As": 3.83}, "neighbours": {"Cs": "8 As (4 at 3.83 and 4 at 3.86 Å) [CsAs₈ cube]", "Mg": "4 As (2 at 2.67 and 2 at 2.79 Å) and 5 Cd (4 at 3.17 and 1 at 3.47 Å) [MgAs₄ tetrahedron, angles 106 to 115°]", "Cd1": "4 As (2 at 2.65 and 2 at 2.81 Å) and 4 Mg at 3.17 Å [CdAs₄ tetrahedron, angles 106 to 115°]", "Cd2": "4 As (2 at 2.69 and 2 at 2.88 Å) and 4 Cd at 3.17 Å [CdAs₄ tetrahedron, angles 102 to 113°]", "Cd3": "4 As (2 at 2.70 and 2 at 2.87 Å), 4 Cd at 3.17 Å and 1 Mg at 3.47 Å [CdAs₄ tetrahedron, angles 103 to 112°]", "As1": "2 Mg at 2.79 Å and 6 Cd (2 at 2.81, 2 at 2.87 and 2 at 2.88 Å)", "As2": "2 Cd at 2.65 Å, 2 Mg at 2.67 Å and 4 Cs at 3.86 Å", "As3": "4 Cd (2 at 2.69 and 2 at 2.70 Å) and 4 Cs at 3.83 Å"}, "lowest_mixture_of_other_formulas": [{"formula": "Cs2Cd5As4", "space_group": "Cmcm", "share_of_atoms": 0.458, "formation_energy_eV_per_atom": -0.433, "structure_is_by_analogy": true}, {"formula": "CsCd4As3", "space_group": "P4/mmm", "share_of_atoms": 0.333, "formation_energy_eV_per_atom": -0.357, "structure_is_from": "the Materials Project"}, {"formula": "Mg3As2", "space_group": "Ia-3", "share_of_atoms": 0.208, "formation_energy_eV_per_atom": -0.78, "structure_is_from": "the Materials Project"}], "energy_above_that_mixture_meV_per_atom": 1}, "notes_on_the_results": {"notes": ["Through its 4 As, Mg shares edges with 5 Cd, and corners with 4 Mg (Mg–As–Mg 106 to 115°) and 6 Cd. Through its 4 As, Cd1 shares edges with 4 Mg and 1 Cd, and corners with 10 Cd (Cd–As–Cd 106 to 178°). Through its 4 As, Cd2 shares edges with 5 Cd, and corners with 4 Mg and 6 Cd (Cd–As–Cd 102 to 178°). Through its 4 As, Cd3 shares edges with 1 Mg and 4 Cd, and corners with 2 Mg and 8 Cd (Cd–As–Cd 103 to 112°). That count leaves out Cs.", "The relaxed crystal is itself among the listed phases, one from OQMD.", "No moments survive from a start with parallel spins.", "The band gap is direct, at Γ.", "At its size, the gap in r²SCAN+rVV10 is typically 20 to 40% too narrow, by our tests, and can be under half the real one."], "on_the_method": {"known_error": "On compounds with a large volume per atom in our tests, it missed measured formation enthalpies by 0.06 eV per atom and volumes by 1.7% on average. Its competing phases and elements may have used any of our builds. Put on one zero, their energies agreed within 0.13 meV per atom in nine of ten, but about one magnetic run in fifty ended in another state."}}, "run_times": {"relaxation_and_ground_state": ["The learned potential PET-MAD, first guess at the structure, which DFT may not use (8 atoms): 10 s on 4 vCPUs (AMD EPYC).", "r²SCAN+rVV10 single point, 3 runs (8 atoms): from 27 s (48 k-points, spin-polarised) to 42 s (196 k-points) on 4 vCPUs (Intel Xeon), summing to 1.7 min.", "r²SCAN+rVV10 relaxation (8 atoms, 80 k-points, 5 steps): 36 s on 4 vCPUs (Intel Xeon).", "r²SCAN+rVV10 single point with band energies (8 atoms, 100 k-points, bands at 132 k-points): 18 s on 16 vCPUs (Intel Xeon).", "r²SCAN+rVV10 single point with band energies (8 atoms, 100 k-points, bands at 4 k-points): 22 s on 4 vCPUs (Intel Xeon).", "Together these used 16 vCPU-minutes."]}}